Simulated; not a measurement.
{"formula": "Ce2Ir3Cu", "space_group": "R-3m", "property": "optical response and colour of a metal", "method": {"name": "r²SCAN", "program": "dft", "known_error": "In our tests on 21 metals, its reflectance near 633 nm missed the measured one by 4 percentage points in the median, but by 19 to 28 in copper, TiN and AuAl₂, and in an earlier test by 38 in VN."}, "notes": ["The spectrum is that of independent particles, without local fields or spin–orbit coupling. The free electrons' damping isn't calculated, but taken as 0.1 eV. The transitions between bands are smeared by 0.1 eV, and their lifetimes, which would smooth peaks and dips, are left out.", "A reflectance is a flat surface's at normal incidence, and the colour is that of its mirror reflection in daylight. They and ε are means over polarisations. The film is free-standing and has that mean ε, and the sunlight is AM1.5G. The sphere is far smaller than the wavelength, and a value for a range is a mean over photon energy.", "Correlation, which makes the electrons of a narrow f band heavier, is left out, so the real plasma energies are probably lower. r²SCAN misplaces the f levels of Ce, so the transitions from or to them are unreliable.", "The lowest plasmon is taken as the first energy at which ε₁ rises through zero with an ε₂ under 2, or under 5 if that zero is sharp. The strongest peak of energy loss can lie far higher. Over 8 eV ε₁ often grazes zero, so the plasmon can be many eV wide, and another zero could have counted. Its energy hasn't been tested against measurement.", "The remaining notes are on the crystal's structure and ground state.", "r²SCAN leaves the 4f electron of trivalent Ce at the Fermi level, which can make an insulator a metal. A partly filled 4f shell has several states in r²SCAN, and a calculation can end in one that is up to 0.1 eV per atom above the lowest."], "values": {"unscreened_plasma_energy_of_free_electrons_eV": 2.41, "polarisation_of_plasmon_and_onset": "none, as they are those of the mean ε", "lowest_plasmon_eV": 13.27, "interband_onset_eV": null, "reflectance_percent": {"450 nm": 60, "550 nm": 60, "633 nm": 60, "650 nm": 61}, "permittivity_at_633_nm": {"ε1": -1.1, "ε2": 28}, "interband_ε2": {"0.5 eV": 112, "0.75 eV": 80, "1 eV": 58, "1.25 eV": 51, "1.5 eV": 38, "2 eV": 28, "3 eV": 19, "5 eV": 9.2}, "plasmonic_quality_−ε1/ε2_at_633_nm": 0.04, "colour_CIELAB": {"L*": 82, "a*": -2, "b*": 0, "C*": 2}, "sunlight_absorbed_by_an_opaque_piece_percent": 36, "daylight_through_a_10_nm_film_percent": 14, "width_of_hyperbolic_range_eV": 0.0, "absorption_of_a_small_sphere_in_water_um2_per_um3": {"400 to 700 nm": 11, "700 to 1350 nm": 3.3}, "mean_interband_ε2_from_800_to_2500_nm": 64}, "structure": {"cell": {"a": 5.485, "c": 12.139}, "sites": [["Ce", "6c", 0, 0, 0.3761], ["Ir", "9d", 0.5, 0, 0.5], ["Cu", "3a", 0, 0, 0]], "relaxed_in": "r²SCAN", "starting_structure": "a calculated one from the Alexandria database"}, "ground_state": {"method": "r²SCAN", "program": "dft", "energy_above_hull_meV_per_atom": 13, "magnetic_order": "none"}, "notes_on_the_results": {"notes": ["The mean ε₁ first rises through zero at 0.15 eV, but with an ε₂ of 236 that is too damped to count as a plasmon. The lowest zero that is sharp, or has little loss, is the plasmon at 13.27 eV.", "The mean ε₂ of the transitions between bands is already over 1 at 0.3 eV, the lowest energy that is looked at, so no onset is given. A clear window, in which it stays under 1 just above the plasmon, is looked for only where the plasmon lies under 5 eV.", "At 633 nm, by axis, ε is 1.2 + 27i across c and −5.9 + 30i along c. Depending on the polarisation, it reflects 58% across c and 64% along c, a contrast of 6 points.", "The absorption of a small sphere of it in water has no strong, clear peak between 0.5 and 5 eV, but rises to 59 μm² per μm³ by 5 eV. The sphere's plasmon needs ε₁ near −3.5 and a small ε₂.", "From 0.54 eV to 0.93 eV, ε₁ is negative for one polarisation and positive for another, and that is the widest of several such stretches. But to count as hyperbolic it has to be larger in size than ε₂ in both, and no such range is 0.05 eV wide. Within that stretch it comes nearest at 0.76 eV, where ε is 17 + 81i across c and −9.8 + 80i along c."]}, "run_times": {"this_property": ["r²SCAN single point with independent-particle optics (6 atoms, 676 k-points, 338-point k-mesh for the optics, 119 bands, k·p interpolation between the k-points): 50 s on 4 vCPUs (Intel Xeon)."]}}